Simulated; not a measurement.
{"formula": "Pb2CdNpO6", "space_group": "P2_1/c", "property": "magnetic ground state among collinear orders", "method": {"name": "r²SCAN+U (U = 1 eV on Np)", "program": "dft", "known_error": "Our tests don't give its error for the magnetic order of a compound of Np or Pu, and it can choose the wrong order, or give one to a crystal that really has none."}, "notes": ["The moments are spins alone, and a site's is that within a sphere whose radius is about 0.4 of its atom's shortest bond.", "A label such as O1 counts that element's sites, in the structure's order.", "The values with spin–orbit coupling rest on a further run, with no atom moved and the spins started along c. All the others leave it out. A small change in an actinide's spin doesn't show that the coupling matters little.", "The moments on neptunium are the spins alone, without the orbital moment, which opposes the spin and is usually as large or larger. The real moments on neptunium, and their order, may be quite different, or they may vanish.", "With spin–orbit coupling a gap in r²SCAN+U is usually too narrow, so it needn't be nearer the real one than the gap without."], "caution": "Some of these results are doubtful; see the notes after them.", "values": {"magnetic_order": "antiferromagnetic", "kind_of_order_is_decided_in_this_method": false, "net_moment_μB_per_formula_unit": 0.0, "site_moments_μB": {"Np": [1.02, -1.02], "O1": [0.05, -0.05], "O2": [0.05, -0.05], "O3": [0.03, -0.03]}, "with_spin_orbit": {"sizes_of_spin_moments_μB": {"Np": 0.93}}, "without_it_on_the_same_k_points": {"sizes_of_spin_moments_μB": {"Np": 1.02}}, "list_of_orders": [{"order": "spins opposed in none of the Np–Np pairs at 5.86 Å, half at 6.02 Å and all at 6.08 Å", "energy_meV_per_magnetic_atom": -0.4}, {"order": "the ground state's order (spins opposed in none of the Np–Np pairs at 5.86 Å, all at 6.02 Å and none at 6.08 Å)", "energy_meV_per_magnetic_atom": -0.4}, {"order": "spins opposed in all of the Np–Np pairs at 5.86 Å, half at 6.02 Å and none at 6.08 Å", "energy_meV_per_magnetic_atom": -0.4}, {"order": "spins opposed in all of the Np–Np pairs at 5.86 Å, half at 6.02 Å and all at 6.08 Å", "energy_meV_per_magnetic_atom": -0.3}, {"order": "parallel spins", "energy_meV_per_magnetic_atom": 0}]}, "structure": {"cell": {"a": 5.857, "b": 6.081, "c": 10.38, "beta": 124.26}, "sites": [["Pb", "4e", 0.247, 0.0474, 0.7336], ["Cd", "2a", 0, 0, 0], ["Np", "2d", 0.5, 0, 0.5], ["O", "4e", 0.1706, 0.1743, 0.4772], ["O", "4e", 0.2813, 0.7278, 0.4546], ["O", "4e", 0.3449, 0.0424, 0.2574]], "relaxed_in": "r²SCAN+U (U = 1 eV on Np)", "starting_structure": "a calculated one from the Alexandria database"}, "ground_state": {"method": "r²SCAN+U", "program": "dft", "energy_above_hull_meV_per_atom": 7}, "notes_on_the_results": {"notes": ["By their coarse meshes of k-points, the list's energies can be several meV off.", "The lowest orders that were compared lie within 1 meV per magnetic atom of each other, so in this method the crystal would order only below about 10 K, if at all, unless other pairs of spins couple more strongly.", "The magnetic order is undecided, since the lowest states are too close to rank with confidence. One of them has a net moment of 1.0 μB per formula unit, and the values are for another. Spins are parallel out to 5.86 Å, and opposed in all of the Np–Np pairs at 6.02 Å and in none at 6.08 Å. The spins form alternating (001) layers, 4.3 Å apart.", "This is the lowest state found from nine collinear starts. The list's distances and energies, per Np, are from rougher runs with fewer k-points, on the structure relaxed from parallel spins. With the full k-points, and relaxed only where that promised a gain, this state lies 0.4 meV per Np below parallel spins. Relaxing this order promised next to no gain, so its structure is the one to which the parallel start relaxed. The gap depends on the order: in r²SCAN+U and on the same k-points, another state, with a net moment of 1.0 μB per formula unit, has a gap that is 0.13 eV narrower. The list leaves out further states, from −0.3 up.", "The electrons with a U may settle in several states, and this is the lowest that a search found in this cell."]}}